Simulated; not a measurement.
{"formula": "CuSb3(PO4)6", "space_group": "R3", "property": "effective masses", "method": {"name": "r²SCAN without spin–orbit coupling or phonons, as the bare bands' conductivity masses, averaged over each edge's carriers at 300 K", "program": "The DFT code and BoltzTraP2 26.3.1", "known_error": "We have no test on magnets or on bands as narrow as its electrons' and holes', whose masses depend strongly on the functional, and whose real carriers often hop as small polarons."}, "notes": ["A carrier's mass is the harmonic mean over directions.", "The distance to the next band is the least at one k-point, among the states within 0.1 eV of the edge.", "A density-of-states mass is that of one band with both spins which would hold as many carriers.", "The moments are held in their order, which a real crystal may have lost at 300 K. Another order, even of nearly the same energy, can halve or double a heavy mass.", "Values are capped at 50 mₑ. A heavier mass is only rough, and the interpolation's noise can make it far too light.", "Coordinates of k are in the reciprocal axes of the conventional cell.", "The remaining notes are on the crystal's structure and ground state.", "r²SCAN can choose the wrong magnetic order, or give one to a crystal that really has none."], "caution": "Some of these results are doubtful; see the notes after them.", "structure": {"cell": {"a": 8.249, "c": 22.212}, "sites": [["Cu", "3a", 0, 0, -0.0001], ["Sb", "3a", 0, 0, 0.2087], ["Sb", "3a", 0, 0, 0.4937], ["Sb", "3a", 0, 0, 0.7016], ["P", "9b", 0.0036, 0.2839, 0.0983], ["P", "9b", 0.0052, 0.7126, 0.6022], ["O", "9b", 0.0324, 0.2022, 0.4404], ["O", "9b", 0.0849, 0.2223, 0.752], ["O", "9b", 0.0887, 0.2221, 0.0501], ["O", "9b", 0.1347, 0.6661, 0.208], ["O", "9b", 0.1439, 0.4616, 0.8266], ["O", "9b", 0.1657, 0.7001, 0.9292], ["O", "9b", 0.1963, 0.7526, 0.3177], ["O", "9b", 0.2011, 0.7589, 0.6155]], "relaxed_in": "r²SCAN", "starting_structure": "a calculated one from the Alexandria database"}, "values": {"electron_mass_mₑ": "over 50", "electron_masses_by_direction_mₑ": {"in the ab plane": "over 50", "along c": 42}, "electron_density_of_states_mass_mₑ": 19, "effective_density_of_conduction_states_at_300_K_per_cm3": 2.1e+21, "conduction_bottom_at": "zone-boundary point k = (0, 0.5, 1)", "distance_to_the_next_conduction_band_of_its_spin_eV": 0.0, "distance_to_the_conduction_bottom_of_the_other_spin_eV": 2.08, "hole_mass_mₑ": 20, "hole_masses_by_direction_mₑ": {"in the ab plane": 24, "along c": 16}, "hole_density_of_states_mass_mₑ": 12, "effective_density_of_valence_states_at_300_K_per_cm3": 9.9e+20, "valence_top_at": "zone-boundary point k = (0, 0.5, 1)", "distance_to_the_next_valence_band_of_its_spin_eV": 0.0, "distance_to_the_valence_top_of_the_other_spin_eV": 0.09}, "ground_state": {"method": "r²SCAN", "program": "dft", "energy_above_hull_meV_per_atom": 0, "magnetic_order": "ferromagnetic", "kind_of_order_is_decided_in_this_method": false}, "notes_on_the_results": {"notes": ["Electrons, whose edge lies at the zone-boundary point k = (0, 0.5, 1): 170 mₑ in the ab plane and 41.6 along c, with a harmonic mean of 84. Their density-of-states mass, that of one band with both spins which would hold as many carriers as all their valleys do, is 19.4 mₑ. At the edge's own wavevector, the next band of its spin lies 0.04 eV higher. Among the states within 0.1 eV of the edge, that vertical distance falls to zero. The other spin's edge lies about 2.08 eV higher.", "The gap of these bands, 1.62 eV, is well under HSE06's, 2.98, but HSE06 can overstate the gaps of such compounds, so either may be the nearer.", "The interpolation failed our checks on a uniform k-mesh of 125 points, so these masses are from one of 343, with any finer points near the band edges.", "The remaining notes are on the crystal's structure and ground state.", "Learned potentials relaxed some other structures of this formula and put them higher, and DFT didn't calculate them, so one may still be lower.", "The magnetic order is undecided, since the lowest states are too close to rank with confidence. The spins lie 8.2 Å or more apart and hardly couple, so they would be paramagnetic at all but the lowest temperatures.", "Without a U, the gap in r²SCAN of a compound with moments on an open d shell can be several times too narrow."]}, "run_times": {"this_property": ["r²SCAN single point with band energies, 10 runs (34 atoms, 128 k-points, spin-polarised): from 38 s (bands at 3 k-points) to 5.9 min (bands at 320 k-points) on 16 vCPUs (AMD EPYC), summing to 30 min.", "BoltzTraP2, band interpolation and Boltzmann transport, 2 runs (34 atoms, 14 bands): 6 s (80 irreducible k-points) and 7 s (335 irreducible k-points) on 4 vCPUs (AMD EPYC).", "Together these used 8.0 vCPU-hours."]}}